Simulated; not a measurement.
{"formula": "K2CrCl3F", "space_group": "Immm", "property": "band gap", "method": {"name": "HSE06, without phonons or spin–orbit coupling", "program": "dft", "known_error": "In our tests on 44 magnetic insulators of 3d metals, HSE06 missed the measured gap, mostly an edge of absorption, by 0.7 eV on average, and was usually too wide."}, "notes": ["Whether the gap is direct is judged in the zone of the magnetic cell, which is twice as large as the crystal's primitive cell and folds its bands.", "Excitations within a partly filled d shell can absorb light far below this gap.", "The remaining notes are on the crystal's structure and ground state.", "r²SCAN+U can choose the wrong magnetic order, or give one to a crystal that really has none."], "caution": "The crystal's structure or ground state is in some doubt; see the notes after the results.", "structure": {"cell": {"a": 3.985, "b": 5.074, "c": 16.335}, "sites": [["K", "4i", 0, 0, 0.3515], ["Cr", "2a", 0, 0, 0], ["Cl", "2d", 0.5, 0, 0.5], ["Cl", "4i", 0, 0, 0.16], ["F", "2b", 0, 0.5, 0.5]], "relaxed_in": "r²SCAN+U (U = 1 eV on Cr)", "starting_structure": "a calculated one from the Alexandria database"}, "values": {"band_gap_eV": 2.64, "gap_type": "indirect", "least_direct_gap_eV": 3.36, "sizes_of_the_largest_moments_within_atomic_spheres_μB": {"Cr": 3.12}}, "ground_state": {"method": "r²SCAN+U", "program": "dft", "energy_above_hull_meV_per_atom": 5, "band_gap_eV": 1.12, "magnetic_order": "antiferromagnetic"}, "notes_on_the_results": {"notes": ["The remaining notes are on the crystal's structure and ground state.", "The lowest calculated mixture of competing phases rests on the fitted energy of Cr, with which that metal's compounds are usually off by 0.1 eV for each of its atoms, and seldom by over 0.3. Alloys and other metal-rich compounds of Cr are left out in r²SCAN+U, and one of them might lower the mixture."]}, "run_times": {"this_property": ["HSE06 single point with band energies (14 atoms, 30 k-points, bands at 4 k-points, spin-polarised): 26 s on 16 vCPUs (Intel Xeon)."]}}